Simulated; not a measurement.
{"material": "amorphous SiO₂/largely crystalline HfO₂ with an oxide layer of Nd", "family": "dipole layers between amorphous silica and largely crystalline hafnia", "design": {"dopant": "Nd", "codopant": null, "share": 50}, "added_cations_1e14_per_cm2": {"Nd": 7.26}, "method": "Learned potentials made this structure. NEP89 quenched the two films, and PET-MAD relaxed them, and then, with every mass set to 25 u, melted the middle of the stack at 5000 K, held it at 3200 K for 4.5 ps, cooled it to 1400 K in 9 ps and then to 100 K, and relaxed it. r²SCAN in our DFT code at 500 eV (PAW, Γ point, dipole correction) then relaxed it for up to 12 steps, towards 0.12 eV/Å. Atoms tagged 0 stayed where the potentials put them, and those tagged 2 moved as one body. The undoped stacks' and crystalline oxides' values were calculated beforehand in our DFT code, with the same PAW files. A threshold shift is the vacuum step of a blank, which is the same stack with a layer of HfO₂, less this stack's. The learned potential is poor for open 4f shells, so it melted La in place of Nd, and only the DFT relaxation tells the two apart. There Nd is trivalent, with its 4f electrons held in the core, so their levels are left out of the gap.", "check_against_measurements": "This method missed its check: for six elements, differences between mean shifts were 0.32 V off, where 0.25 was allowed and predicting no change gives 0.44. That supports a large change's direction, and not its size. The other quantities are unchecked. No measured shift was compared for Nd.", "limits": "There is no silicon channel, gate metal or fixed charge, and the layer was put at the interface by hand. The potentials have no explicit long-range electrostatics. PET-MAD's energies favour large dipoles more than r²SCAN's do, so it probably exaggerates differences between layers. The slab's free faces can set its gap. The melt's height is fixed by an assumed volume for each oxide, which the added thickness mostly repeats.", "note": "This is one small glass. Its step scatters from glass to glass by 0.6 to 1.2 V, depending on the layer, so only the mean of many is a prediction. A state's shares are as our DFT code divides it among the atoms, and another division would give other shares.", "caution": "Some of these results are doubtful; see the notes after them.", "zero_of_the_shifts": "The blank only adds HfO₂ to HfO₂, which should shift nothing, yet its vacuum step lies 0.26 ± 0.05 V from that of the stack with no layer, for an unknown cause. So the zero of these shifts is unsure by about that much, and those from the blank were mostly more negative than the measured ones.", "threshold_shift_of_all_cells_V": {"mean": -0.508, "standard_error": 0.069, "cells": 127, "mean_from_the_stack_with_no_layer": -0.242}, "r2SCAN": {"vacuum_step_hafnia_less_silica_eV": -1.269, "slab_gap_eV": 4.222, "highest_filled_state_shares": {"Si": 0.0, "O": 0.92, "Hf": 0.03, "Nd": 0.05}, "lowest_empty_state_shares": {"Si": 0.0, "O": 0.39, "Hf": 0.61, "Nd": 0.0}, "threshold_shift_V": -0.358, "largest_force_left_eV_per_angstrom": 0.177, "dopants": {"Nd": {"effective_coordination_number": 5.4, "oxygen_bond_angstrom": 2.384, "share_of_its_oxygens_on_Si": 0.48, "share_of_its_oxygens_on_Hf": 0.48}}, "Si_O_Si_bridges": 42, "oxygens_on_one_Si": 12, "O_O_bonds": 0}, "structure_from_the_learned_potentials": {"cell_angstrom": [10.5, 10.5, 29.0], "elements": "Si Si O O Si O O Si O Si Si Si O O O O Si Si O O O O Si O O O O O Si O Si O O O O O Si O Si O Si O O O O O O O O O Si O Si Si Si Si O Si O O O O O Si Si O O O O O O Si O O O O O O Hf O O O O O Hf O O Hf O Hf O O Hf O O O Hf Hf O Hf Hf O O Hf O O O O Hf Hf O Hf Hf Hf O O O O Hf O O O O O O O Hf O Hf Hf O O Hf O O O O Hf Hf Hf O Hf O O O Nd Nd O Nd Nd O O O O O O O O Nd O O Nd Nd Nd", "tags": "10011110111001011101001010100101101010011100011111101000111000010011101011221221211222222111112112122221121222212121111222111111212221212121112211111111111111111111", "positions_angstrom": [[7.11, 4.789, 12.369], [10.06, 7.42, 6.268], [2.42, 7.739, 7.406], [3.701, 8.369, 9.821], [3.293, 5.671, 16.659], [0.55, 3.658, 9.303], [6.165, 5.855, 9.771], [6.4, 3.985, 6.814], [6.067, 10.409, 10.986], [0.108, 3.735, 12.855], [8.79, 1.28, 11.992], [7.18, 6.887, 5.962], [9.618, 8.591, 7.32], [5.465, 9.883, 13.745], [2.889, 2.609, 8.33], [0.623, 9.186, 9.445], [0.015, 5.019, 10.02], [7.49, 4.877, 9.526], [6.654, 5.325, 5.872], [10.492, 4.577, 14.232], [2.307, 5.9, 5.61], [6.117, 7.909, 5.231], [4.909, 5.289, 10.698], [0.992, 3.598, 6.804], [4.362, 3.985, 9.921], [8.722, 7.001, 5.402], [9.544, 7.873, 11.131], [6.251, 1.048, 8.378], [8.091, 9.01, 7.684], [5.481, 5.132, 12.222], [3.432, 8.661, 8.256], [1.978, 0.625, 10.583], [1.457, 2.821, 12.974], [0.709, 1.144, 8.252], [7.401, 4.016, 10.942], [4.889, 4.062, 7.384], [8.666, 7.676, 12.468], [2.571, 5.163, 8.085], [4.986, 8.916, 5.856], [1.684, 8.009, 11.523], [1.521, 0.046, 9.177], [9.613, 7.747, 13.764], [0.806, 8.001, 5.364], [0.138, 6.085, 7.029], [6.625, 2.439, 6.233], [9.867, 0.147, 12.335], [8.177, 1.277, 10.454], [7.837, 6.266, 12.438], [9.388, 2.714, 12.448], [8.998, 5.426, 9.606], [3.299, 7.655, 11.206], [2.778, 10.134, 8.249], [0.464, 7.894, 10.378], [1.266, 2.675, 8.139], [3.678, 4.028, 8.45], [6.469, 0.862, 6.753], [3.528, 6.102, 10.829], [6.5, 10.131, 12.56], [7.352, 4.094, 13.757], [7.447, 4.266, 8.013], [7.717, 10.283, 6.697], [4.834, 8.659, 7.462], [3.55, 8.438, 5.169], [7.022, 0.367, 9.714], [1.484, 5.181, 6.859], [7.299, 7.582, 7.447], [0.759, 6.45, 9.71], [7.781, 9.524, 9.18], [3.404, 6.29, 15.161], [5.354, 0.035, 5.828], [3.996, 7.904, 12.598], [2.321, 7.546, 5.791], [2.715, 7.895, 20.136], [7.567, 7.599, 15.886], [3.553, 4.427, 23.78], [5.998, 7.922, 23.827], [7.645, 0.808, 20.186], [6.318, 6.17, 22.015], [7.435, 0.922, 22.295], [10.066, 4.392, 20.019], [3.597, 6.166, 21.819], [2.605, 9.466, 17.92], [5.084, 8.224, 16.407], [8.852, 9.669, 21.818], [7.436, 4.421, 22.301], [8.806, 7.922, 23.776], [3.552, 0.922, 23.77], [2.187, 7.919, 22.297], [5.994, 0.917, 23.82], [0.897, 4.356, 18.491], [5.42, 9.328, 19.003], [1.704, 1.289, 15.888], [9.14, 9.682, 19.641], [7.856, 9.551, 18.038], [8.8, 0.924, 23.772], [5.481, 6.537, 18.902], [1.105, 8.032, 18.024], [10.1, 6.169, 23.404], [10.35, 8.028, 19.694], [2.187, 4.421, 22.301], [4.852, 9.668, 23.399], [6.317, 2.672, 22.013], [1.072, 9.67, 22.017], [6.353, 4.616, 18.274], [1.934, 2.576, 18.288], [5.997, 4.417, 23.831], [0.492, 7.743, 16.134], [8.846, 2.675, 21.819], [4.849, 6.168, 23.407], [2.184, 0.922, 22.3], [3.596, 2.678, 21.82], [9.038, 6.274, 19.708], [7.438, 7.919, 22.301], [3.364, 2.611, 19.68], [1.068, 6.169, 22.01], [10.002, 1.109, 19.379], [4.604, 4.794, 16.956], [7.813, 7.942, 20.158], [8.791, 2.752, 19.644], [8.804, 4.427, 23.777], [3.6, 9.667, 21.814], [1.067, 2.67, 22.01], [2.433, 0.847, 20.271], [4.738, 4.146, 19.553], [2.302, 4.545, 20.073], [4.458, 1.999, 14.926], [0.294, 1.3, 17.363], [1.928, 4.739, 16.634], [10.099, 9.669, 23.406], [3.78, 6.066, 19.746], [0.748, 7.918, 23.827], [0.743, 0.922, 23.828], [4.849, 2.67, 23.406], [4.533, 1.199, 18.896], [0.747, 4.418, 23.827], [7.563, 4.548, 20.09], [3.556, 7.92, 23.769], [3.56, 9.758, 19.635], [10.098, 2.67, 23.404], [6.511, 7.942, 17.8], [9.279, 1.1, 16.076], [6.419, 0.637, 18.484], [6.323, 9.668, 22.007], [8.846, 6.172, 21.818], [10.448, 9.746, 17.767], [2.611, 3.183, 15.001], [8.961, 5.571, 15.897], [7.217, 4.285, 16.442], [1.541, 7.334, 14.071], [3.869, 10.354, 15.865], [2.268, 9.398, 14.323], [7.439, 8.762, 12.609], [2.835, 6.601, 17.948], [0.181, 4.828, 11.63], [7.806, 6.206, 18.07], [10.468, 6.119, 18.098], [6.146, 0.511, 16.553], [9.9, 3.188, 17.767], [1.577, 0.439, 12.726], [7.099, 2.604, 18.416], [7.46, 0.936, 12.964], [6.816, 2.308, 15.243], [5.533, 7.446, 14.329], [9.138, 9.36, 15.704]]}, "structure_after_r2SCAN": {"cell_angstrom": [10.5, 10.5, 29.0], "elements": "Si Si O O Si O O Si O Si Si Si O O O O Si Si O O O O Si O O O O O Si O Si O O O O O Si O Si O Si O O O O O O O O O Si O Si Si Si Si O Si O O O O O Si Si O O O O O O Si O O O O O O Hf O O O O O Hf O O Hf O Hf O O Hf O O O Hf Hf O Hf Hf O O Hf O O O O Hf Hf O Hf Hf Hf O O O O Hf O O O O O O O Hf O Hf Hf O O Hf O O O O Hf Hf Hf O Hf O O O Nd Nd O Nd Nd O O O O O O O O Nd O O Nd Nd Nd", "tags": "10011110111001011101001010100101101010011100011111101000111000010011101011221221211222222111112112122221121222212121111222111111212221212121112211111111111111111111", "positions_angstrom": [[7.154, 4.819, 12.239], [10.06, 7.42, 6.268], [2.42, 7.739, 7.406], [3.714, 8.338, 9.795], [3.162, 6.067, 16.305], [0.51, 3.686, 9.272], [6.12, 5.895, 9.728], [6.4, 3.985, 6.814], [6.035, 10.522, 10.934], [0.098, 3.916, 12.787], [8.823, 1.243, 12.053], [7.18, 6.887, 5.962], [9.618, 8.591, 7.32], [5.383, 9.975, 13.598], [2.889, 2.609, 8.33], [0.627, 9.196, 9.404], [-0.062, 5.076, 9.915], [7.479, 4.98, 9.454], [6.654, 5.325, 5.872], [10.309, 4.708, 14.14], [2.307, 5.9, 5.61], [6.117, 7.909, 5.231], [4.898, 5.28, 10.674], [0.992, 3.598, 6.804], [4.371, 3.963, 9.911], [8.722, 7.001, 5.402], [9.488, 7.921, 11.018], [6.251, 1.048, 8.378], [8.091, 9.01, 7.684], [5.51, 5.06, 12.17], [3.432, 8.661, 8.256], [1.905, 0.649, 10.605], [1.613, 3.296, 12.859], [0.709, 1.144, 8.252], [7.474, 4.071, 10.813], [4.889, 4.062, 7.384], [8.614, 7.74, 12.357], [2.571, 5.163, 8.085], [4.986, 8.916, 5.856], [1.648, 7.932, 11.449], [1.521, 0.058, 9.189], [9.577, 7.716, 13.642], [0.806, 8.001, 5.364], [0.138, 6.085, 7.029], [6.625, 2.439, 6.233], [9.778, 0.057, 12.611], [8.272, 1.199, 10.492], [7.698, 6.378, 12.363], [9.726, 2.555, 12.367], [8.962, 5.582, 9.447], [3.27, 7.63, 11.156], [2.778, 10.134, 8.249], [0.436, 7.896, 10.308], [1.266, 2.675, 8.139], [3.678, 4.028, 8.45], [6.469, 0.862, 6.753], [3.51, 6.069, 10.827], [6.474, 10.25, 12.49], [7.638, 3.987, 13.452], [7.447, 4.266, 8.013], [7.717, 10.283, 6.697], [4.834, 8.659, 7.462], [3.55, 8.438, 5.169], [7.056, 0.39, 9.703], [1.484, 5.181, 6.859], [7.299, 7.582, 7.447], [0.744, 6.468, 9.62], [7.774, 9.525, 9.174], [3.426, 6.651, 14.828], [5.354, 0.035, 5.828], [3.957, 7.952, 12.522], [2.321, 7.546, 5.791], [2.644, 8.352, 19.681], [7.579, 8.06, 15.578], [3.496, 4.877, 23.317], [5.942, 8.371, 23.365], [7.618, 1.304, 19.728], [6.261, 6.619, 21.553], [7.378, 1.371, 21.832], [10.011, 4.814, 19.587], [3.541, 6.616, 21.356], [2.615, 9.892, 17.456], [5.044, 8.537, 16.14], [8.795, 10.119, 21.356], [7.379, 4.87, 21.839], [8.749, 8.372, 23.313], [3.495, 1.372, 23.308], [2.13, 8.368, 21.834], [5.937, 1.367, 23.358], [0.818, 4.782, 18.049], [5.404, 9.768, 18.655], [1.62, 1.622, 15.407], [9.139, 10.175, 19.208], [7.883, 9.989, 17.66], [8.743, 1.373, 23.309], [5.436, 6.937, 18.47], [1.085, 8.504, 17.656], [10.043, 6.619, 22.942], [10.302, 8.495, 19.294], [2.13, 4.87, 21.839], [4.795, 10.117, 22.936], [6.26, 3.121, 21.55], [1.015, 10.12, 21.554], [6.28, 5.063, 17.843], [1.924, 3.051, 17.725], [5.94, 4.866, 23.368], [0.441, 8.198, 15.792], [8.789, 3.124, 21.356], [4.792, 6.618, 22.944], [2.127, 1.371, 21.837], [3.54, 3.127, 21.358], [9.015, 6.728, 19.284], [7.382, 8.369, 21.838], [3.325, 3.056, 19.18], [1.011, 6.619, 21.547], [9.983, 1.591, 18.931], [4.332, 5.039, 16.7], [7.743, 8.369, 19.699], [8.725, 3.205, 19.166], [8.747, 4.877, 23.314], [3.543, 10.117, 21.352], [1.01, 3.12, 21.547], [2.394, 1.317, 19.798], [4.718, 4.574, 19.217], [2.244, 4.969, 19.6], [4.566, 2.358, 14.771], [0.215, 1.73, 16.872], [1.742, 5.26, 16.171], [10.042, 10.118, 22.943], [3.735, 6.474, 19.308], [0.692, 8.367, 23.364], [0.686, 1.371, 23.366], [4.792, 3.12, 22.943], [4.474, 1.635, 18.374], [0.69, 4.867, 23.364], [7.5, 4.932, 19.639], [3.499, 8.37, 23.307], [3.524, 10.213, 19.178], [10.041, 3.12, 22.941], [6.543, 8.374, 17.462], [9.169, 1.51, 15.666], [6.374, 1.031, 18.066], [6.266, 10.118, 21.545], [8.789, 6.621, 21.356], [10.445, 10.217, 17.346], [2.711, 3.511, 14.893], [9.011, 6.057, 15.575], [6.971, 4.946, 15.934], [1.612, 7.76, 13.861], [3.959, 10.678, 15.481], [2.316, 9.811, 13.999], [7.425, 8.879, 12.53], [2.769, 7.05, 17.551], [-0.067, 4.919, 11.524], [7.792, 6.599, 17.688], [10.435, 6.572, 17.71], [6.208, 0.722, 16.172], [9.807, 3.647, 17.31], [1.402, 0.942, 12.73], [7.05, 3.026, 17.816], [7.431, 1.036, 12.954], [6.895, 2.709, 15.156], [5.57, 7.635, 14.171], [9.131, 9.715, 15.271]]}, "notes_on_the_results": {"known_limit": "Where our DFT code holds a lanthanide's 4f shell in the core, it uses pslibrary's PAW files with an added f projector. That projector was set by agreement with VASP, so a repeat in VASP isn't wholly independent. "}, "run_times": ["melt and quench of 2 cells with the learned potential PET-MAD, 64 runs (164 atoms): 2,869 to 5,592 s each on 4 vCPUs (AMD EPYC, Intel Xeon).", "r²SCAN relaxation in our DFT code, 127 runs (164 atoms): 146 to 1,504 s each on 16 vCPUs (AMD EPYC, Intel Xeon).", "HSE06 single point in our DFT code, 4 runs (164 atoms): 504 to 680 s each on 16 vCPUs (AMD EPYC, Intel Xeon)."]}